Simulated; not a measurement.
{"formula": "C18H14O", "space_group": "P-1", "property": "band gap", "method": {"name": "HSE06, without phonons or spin–orbit coupling, but for the values that name the coupling", "program": "dft", "known_error": ""}, "notes": ["Coordinates of k are in the reciprocal axes of the conventional cell."], "structure": {"cell": {"a": 8.592, "b": 9.142, "c": 9, "alpha": 66.95, "beta": 72.8, "gamma": 75.32}, "sites": [["C", "2i", 0.0045, 0.3052, 0.3859], ["C", "2i", 0.1502, 0.6592, 0.4952], ["C", "2i", 0.2026, 0.798, 0.348], ["C", "2i", 0.2078, 0.6878, 0.0819], ["C", "2i", 0.2065, 0.6453, 0.9527], ["C", "2i", 0.2098, 0.086, 0.7778], ["C", "2i", 0.2146, 0.1268, 0.9071], ["C", "2i", 0.2431, 0.5138, 0.517], ["C", "2i", 0.3513, 0.7328, 0.0896], ["C", "2i", 0.3482, 0.6457, 0.8226], ["C", "2i", 0.357, 0.7771, 0.2202], ["C", "2i", 0.348, 0.0941, 0.6431], ["C", "2i", 0.3574, 0.1764, 0.9099], ["C", "2i", 0.3647, 0.2174, 0.0413], ["C", "2i", 0.4876, 0.6902, 0.8245], ["C", "2i", 0.4945, 0.7353, 0.9563], ["C", "2i", 0.4883, 0.1398, 0.6417], ["C", "2i", 0.5009, 0.8194, 0.225], ["H", "2i", 0.0038, 0.7915, 0.6528], ["H", "2i", 0.0305, 0.4122, 0.278], ["H", "2i", 0.1092, 0.2609, 0.446], ["H", "2i", 0.0982, 0.688, 0.1801], ["H", "2i", 0.096, 0.6111, 0.949], ["H", "2i", 0.1012, 0.047, 0.7769], ["H", "2i", 0.1104, 0.1196, 1.012], ["H", "2i", 0.21, 0.4101, 0.625], ["H", "2i", 0.2589, 0.2099, 0.1446], ["H", "2i", 0.3554, 0.4957, 0.427], ["H", "2i", 0.3451, 0.6092, 0.7226], ["H", "2i", 0.3419, 0.0636, 0.5403], ["H", "2i", 0.4071, 0.854, 0.4626], ["H", "2i", 0.4031, 0.3089, 0.2746], ["O", "2i", 0.1221, 0.9326, 0.3296]], "relaxed_in": "r²SCAN+rVV10", "starting_structure": "a measured one from the Crystallography Open Database"}, "values": {"band_gap_eV": 2.56, "gap_type": "indirect", "valence_top_at": "zone-boundary point k = (0.5, 0, 0.5)", "conduction_bottom_at": "zone-boundary point k = (0.5, 0.5, 0)", "least_direct_gap_eV": 2.61, "least_direct_gap_at": "zone-boundary point k = (0.5, 0.5, 0.5)", "band_gap_with_spin_orbit_eV": 2.56}, "ground_state": {"method": "r²SCAN+rVV10", "program": "dft", "energy_above_hull_meV_per_atom": 183, "band_gap_eV": 1.98, "magnetic_order": "none"}, "notes_on_the_results": {"notes": ["Spin–orbit coupling doesn't change the gap in r²SCAN on this structure, and so is taken not to change HSE06's."]}, "run_times": {"this_property": ["HSE06 single point with band energies (66 atoms, 18 k-points, bands at 8 k-points): 42 s on 32 vCPUs (Intel Xeon).", "r²SCAN single point, 2 runs (66 atoms): 6 s (3×3×3 k-mesh) and 11 s (64 k-points) on 16 vCPUs (AMD EPYC).", "r²SCAN single point with band energies, 3 runs (66 atoms, 3×3×3 k-mesh): from 12 s (bands at 45 k-points) to 19 s (bands at 96 k-points) on 16 vCPUs (AMD EPYC), summing to 46 s.", "r²SCAN+SOC single point with band energies (66 atoms, 3×3×3 k-mesh, with a search for the band edges over many further k-points): 16 s on 16 vCPUs (AMD EPYC).", "Together these used 43 vCPU-minutes.", "Of these, the runs added for a study of the band edges with spin–orbit coupling (methods run: r²SCAN, r²SCAN+SOC) used 21 vCPU-minutes.", "A calculation may also rest on runs that weren't added for it."]}}